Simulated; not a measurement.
{"formula": "NbN", "space_group": "Fm-3m", "property": "shifts of the vibrations at Γ with pressure", "method": {"name": "harmonic modes at Γ, from force constants by perturbation theory in r²SCAN, in cells with 2% less and more volume, with the shape and atoms relaxed", "program": "The DFT code, with our own scripts for the modes and their slopes", "known_error": "In our only test on a metal, Sb, the slope was nearly twice the measured one, while in 14 insulators without moments, half of 62 measured slopes, all under 10 cm⁻¹ per GPa, were met within 0.4."}, "notes": ["A Grüneisen parameter is −d ln ν/d ln V, and a slope is that times the frequency over the bulk modulus, both at zero pressure and 0 K.", "In our tests, two codes' Grüneisen parameters differed by up to 0.15 for lines above 170 cm⁻¹, and mostly by up to 0.4 for those from 90 to 150, and none under 90 was compared.", "The k-points can move a metal's low modes far: in our tests a denser mesh raised one by half in one metal, and made a large imaginary one real in another.", "The remaining notes are on the crystal's structure and ground state.", "A real form can lie above another if it is made at high pressure or temperature. DFT can also misrank two forms, as r²SCAN puts rutile above anatase, and hcp Co above bcc."], "caution": "Some of these results are doubtful; see the notes after them.", "structure": {"cell": {"a": 4.411}, "sites": [["Nb", "4a", 0, 0, 0], ["N", "4b", 0.5, 0.5, 0.5]], "relaxed_in": "r²SCAN", "starting_structure": "a measured one from the Crystallography Open Database"}, "values": {"highest_mode_slope_cm-1_per_GPa": 3.9, "highest_mode_gruneisen_parameter": 3.27, "least_gruneisen_parameter_of_modes_from_50_cm-1": 3.27, "modes": [{"frequency_cm-1": 384, "symmetry": "T1u", "allowed_in": "infrared", "gruneisen_parameter": 3.27, "slope_cm-1_per_GPa": 3.9, "kinetic_energy_and_motion": "N 87%"}], "bulk_modulus_GPa": 323}, "measured": ["Measured: bulk modulus 319 GPa (on a polycrystal).", "Measured: bulk modulus 292 GPa (single crystal, from measured single-crystal elastic constants).", "Measured: bulk modulus 348 GPa."], "ground_state": {"method": "r²SCAN", "program": "dft", "energy_above_hull_meV_per_atom": 231, "magnetic_order": "none"}, "notes_on_the_results": {"notes": ["If it's really a metal, free electrons largely hide the infrared lines.", "Its harmonic spectrum, by frozen waves, has a mode of 329i cm⁻¹ at X, so the crystal may distort at 0 K, and all of this is for the undistorted structure.", "The remaining notes are on the crystal's structure and ground state.", "The crystal lies 231 meV per atom above another structure of this formula, one built by analogy with a form of TaN, in space group P-62m.", "Another structure of this formula, one from the Materials Project in space group P-6m2, lies 225 meV per atom below the crystal."]}, "run_times": {"this_property": ["r²SCAN relaxation in a fixed cell, 3 runs (2 atoms, 21×21×21 k-mesh, 1 step): 3 s each on 4 vCPUs (AMD EPYC), summing to 9 s.", "r²SCAN DFPT Γ-point phonons with their ground state, 3 runs (2 atoms, 21×21×21 k-mesh): 17 to 23 s each on 16 vCPUs (AMD EPYC), summing to 63 s.", "Together these used 17 vCPU-minutes."]}}